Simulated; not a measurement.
{"formula": "RbAg2SbS4", "space_group": "P3_221", "property": "the band gap in the modified Becke–Johnson potential, a semilocal stand-in for a hybrid", "method": {"name": "the mBJ potential, starting from the crystal as relaxed in r²SCAN+rVV10", "program": "VASP 6.6.1", "run_in": "mBJ", "in_general": "Tran and Blaha's potential (2009) is made for gaps. It is self-consistent on the ground state's structure and magnetic order, without spin–orbit coupling. In our tests against measured gaps, it erred by 0.2 eV without bias for 29 common s–p semiconductors, where r²SCAN was 0.55 too low. mBJ averaged 0.7 too low for wide-gap insulators, 0.4 for empty d shells and 1.3 for copper(I). Open d shells can be far off. VASP gives the potential and its levels, and our own scripts find the band edges.", "caveats": ["The authors of mBJ fitted its two parameters to the measured band gaps of 23 solids, and this crystal may have been among them."]}, "values": {"band_gap_in_mBJ_in_eV": 1.49, "excess_of_the_least_direct_gap_over_the_band_gap_in_mBJ_in_eV": 0.11}, "structure": {"cell": {"a": 6.617, "c": 16.616}, "sites": [["Rb", "3a", 0.4462, 0, "2/3"], ["Ag", "6c", 0.0952, 0.3912, 0.5719], ["Sb", "3b", 0.2795, 0, "1/6"], ["S", "6c", 0.0189, 0.4969, 0.948], ["S", "6c", 0.0948, 0.7605, 0.5071]], "relaxed_in": "r²SCAN+rVV10", "starting_structure": "a measured one from the Crystallography Open Database"}, "notes_on_the_results": {"notes": ["Band gap in mBJ, by VASP, on the structure that r²SCAN+rVV10 gave: 1.49 eV, indirect, from A to Γ. At their nearest, the two edges' k-points lie 0.19 Å⁻¹ apart. The least direct gap is 1.60 eV, at a point near k = (0, 0, 0.2). Here k is in the reciprocal axes of the conventional cell.", "The potential's strength c, which follows from the cell's mean of |∇ρ|/ρ, is 1.29. Becke and Johnson's own potential has c = 1.", "Band gap in r²SCAN+rVV10 itself, by our DFT code in the ground state: 1.03 eV, indirect, from A to Γ."]}, "run_times": {"this_calculation": ["VASP, mBJ ground state and band-edge search (24 atoms, 36 k-points): 16 min on 16 vCPUs (Intel Xeon)."]}}